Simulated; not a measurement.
{"formula": "CsIO3", "space_group": "R3m", "property": "relaxed structure and ground state", "method": {"name": "MS2", "program": "VASP 6.6.1", "in_general": "The crystal is relaxed with density functional theory in VASP, a plane-wave PAW code, using MS2, a meta-GGA functional, with spin. DFT starts from a learned potential's guess (PET-MAD or PET-OMat) where that lies near the starting structure, and from the starting structure too where the guess goes far. A few collinear magnetic orders are tried wherever a moment survives, and the relaxation keeps the starting symmetry unless such an order lowers it. All this is at 0 K, for perfectly ordered crystals, without zero-point energy, spin–orbit coupling, a Hubbard U or long-range dispersion forces. VASP gives the energies, forces and stresses, and our own optimiser moves the atoms and the cell, with the stress corrected for the finite cutoff. In our tests, runs on one structure settled in states up to 0.17 eV per atom apart, and volumes were up to 8% too small."}, "structure": {"cell": {"a": 6.636, "c": 8.12}, "sites": [["Cs", "3a", 0, 0, 0], ["I", "3a", 0, 0, 0.4821], ["O", "9b", 0.14, 0.86, 0.3789]], "relaxed_in": "MS2", "starting_structure": "a calculated one from the Open Quantum Materials Database", "before_relaxation": {"space_group": "R3m", "cell": {"a": 6.53, "c": 8.004}, "sites": [["Cs", "3a", 0, 0, 0], ["I", "3a", 0, 0, 0.4803], ["O", "9b", 0.1435, 0.8565, 0.373]]}}, "values": {"volume_Å3_per_atom": 20.65, "density_g_per_cm3": 4.95, "formation_energy_eV_per_atom": -1.029, "band_gap_eV": 3.35, "least_direct_gap_eV": 3.35, "magnetic_order": "none"}, "notes_on_the_results": {"notes": ["Relaxed CsIO₃: space group R3m, 5 atoms in the primitive cell, 20.65 Å³ per atom, 4.95 g/cm³", "Neighbours: Cs has 12 O (3 at 3.22, 6 at 3.35 and 3 at 3.47 Å) [CsO₁₂ cuboctahedron]. I has 3 O at 1.81 Å [IO₃ trigonal pyramid]. O has 1 I at 1.81 Å and 4 Cs (1 at 3.22, 2 at 3.35 and 1 at 3.47 Å).", "Formation energy: −1.029 eV per atom, from bcc Cs (space group Im-3m), solid I₂ (space group Cmce) and O₂ molecules.", "Magnetism: no moments survive from a start with parallel spins.", "Band gap (MS2): 3.35 eV, direct, at the zone-boundary point k = (0, 1, 0.5). Here k is in the reciprocal axes of the conventional cell."]}, "run_times": {"this_calculation": ["VASP, MS2 single point, 2 runs (5 atoms): 35 s (196 k-points) and 49 s (54 k-points, spin-polarised, light settings) on 4 vCPUs (AMD EPYC).", "The learned potential PET-OMat, finite-difference Hessian to precondition DFT's relaxation (5 atoms): 8 s on 4 vCPUs (Intel Xeon).", "VASP, MS2 relaxation (5 atoms, 54 k-points, 4 steps): 85 s on 4 vCPUs (AMD EPYC).", "VASP, MS2 single point with band energies (5 atoms, 108 k-points, bands at 86 k-points): 2.0 min on 4 vCPUs (AMD EPYC).", "Together these used 20 vCPU-minutes."]}}